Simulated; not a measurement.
{"formula": "V2CrGe6", "space_group": "C222", "property": "electric field gradients and quadrupole couplings", "method": {"name": "r²SCAN", "program": "dft", "known_error": "In our tests on 74 crystals, none a known magnet or with a U, 83 quadrupole couplings lay typically 10% from the measured ones, but small ones can be far off, and in four salts with nearly degenerate d orbitals Fe's Mössbauer splittings were mostly 1.6 to 3 times too large."}, "notes": ["The gradients are for atoms at rest. Vzz is the tensor's principal value of largest size. A coupling is the size of eQVzz/h, for the isotope's tabulated quadrupole moment Q (Stone, IAEA, INDC(NDS)-0833, 2021). A site's number counts its element's sites in the structure's order.", "The gradients are those of the magnetic state, whose order, uneven filling of the orbitals or slight distortion can give a site a gradient or an asymmetry that the structure's symmetry forbids. Where it makes a site's atoms differ, the largest is given. An NQR line leaves out the hyperfine field of that order, which would split it.", "The remaining notes are on the crystal's structure and ground state.", "r²SCAN puts the magnetic metals Cr, Fe and Co too low in energy beside many of their compounds, so one that has been made can seem unstable, most of all where that element is among its competing phases.", "r²SCAN can give a metal moments that are too large, or that the real one lacks, and can choose the wrong order."], "caution": "Some of these results are doubtful; see the notes after them.", "structure": {"cell": {"a": 4.746, "b": 8.313, "c": 6.626}, "sites": [["V", "4k", 0.25, 0.25, 0.6715], ["Cr", "2a", 0, 0, 0], ["Ge", "4g", 0, 0.3361, 0], ["Ge", "8l", 0.2497, 0.0855, 0.3355]], "relaxed_in": "r²SCAN", "starting_structure": "a calculated one from the Alexandria database"}, "values": {"sites": {"V": {"Vzz_1e21_V_per_m2": 0.77, "asymmetry": 0.26, "Vzz_axis": "at 87° to its shortest bond (to Ge)", "isotope": "51V", "quadrupole_coupling_size_MHz": 0.964, "highest_NQR_line_MHz": 0.205}, "Cr": {"Vzz_1e21_V_per_m2": 0.52, "asymmetry": 0.85, "isotope": "53Cr", "quadrupole_coupling_size_MHz": 1.89, "highest_NQR_line_MHz": 1.05}, "Ge1": {"Vzz_1e21_V_per_m2": -9.38, "asymmetry": 0.28, "isotope": "73Ge", "quadrupole_coupling_size_MHz": 44.4, "highest_NQR_line_MHz": 7.36}, "Ge2": {"Vzz_1e21_V_per_m2": -4.9, "asymmetry": 0.86, "isotope": "73Ge", "quadrupole_coupling_size_MHz": 23.2, "highest_NQR_line_MHz": 3.63}}}, "ground_state": {"method": "r²SCAN", "program": "dft", "energy_above_hull_meV_per_atom": 120, "magnetic_order": "ferromagnetic"}, "notes_on_the_results": {"notes": ["By Löwdin's projections, V's d orbitals hold 4.13 electrons, and dxy + dx²−y² − (dxz + dyz)/2 − dz² is +0.04, with z along the axis of Vzz. These counts move charge from anions to cations, so they compare only between sites with like neighbours, and to about 0.03 electron. A positive imbalance makes Vzz more positive, but uneven p orbitals, which aren't counted, often outweigh it.", "At Cr, Ge1 and Ge2, a coarser mesh of k-points may change the gradient by up to a quarter, or by 0.04 × 10²¹ V/m² where it is small.", "Where the asymmetry is near 1, Vzz's sign and axis say little."]}, "run_times": {"this_property": ["r²SCAN single point with electric field gradients, 2 runs (9 atoms, spin-polarised): 2.8 min (1,512 k-points) and 3.5 min (3,024 k-points) on 16 vCPUs.", "r²SCAN single point (9 atoms, 1,152 k-points, spin-polarised): 1.9 min on 16 vCPUs (AMD EPYC).", "Together these used 2.2 vCPU-hours."]}}